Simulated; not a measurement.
{"guest": "N", "face": "MnP-type RhSi(011)", "about": "N in place of Rh, from the face inwards. That bears on whether it gathers at the face of a growing film of RhSi, or is buried in it. The face was cut from the crystal with a = 5.57, b = 3.11, c = 6.39 Å, with Si outermost.", "method": "Plane-wave PAW DFT in VASP 6.6.1, with its usual datasets at 450 eV. rev-vdW-DF2 made the structures, from the proposals of the learned potential PET-MAD. RPBE, BEEF-vdW and r²SCAN+rVV10 are single points on those, with all lengths scaled to each one's own lattice. The face is an ideal one, in a small cell with no other defect, and energies are electronic unless they say otherwise. The slab is Rh32Si32, 9.8 Å thick with its lowest 20 atoms held, in a cell of 0.79 nm² by 23.6 Å. Its k-mesh is 3×3 for structures and 4×4 shifted for energies, which are extrapolated from a Gaussian smearing of 0.2 eV, and have a dipole correction. The slab's runs have no spin, and each state was tested for a magnet from one start in rev-vdW-DF2. Against rev-vdW-DF2's, lengths are +0.8% in RPBE, +0.5% in BEEF-vdW, -0.5% in r²SCAN+rVV10. The guest is counted from NH3 less 3/2 H2, in the gas, and the atom that it replaces from solid Rh, which needn't be in equilibrium with this compound.", "search": "One Rh atom was replaced in each of 3 of its planes. At each site, PET-MAD relaxed 32 starts up to 1.5 Å off the site, and DFT the lowest one or two that stayed within 2.4 Å of it and left the other atoms on theirs. Any structure in which whole planes of the film had slid was set aside, even if lower, since these values are for the unfaulted film. The guest may be lower between the atoms, on top of the face, or where a neighbour has filled the site, none of which is sought here, and nor is any barrier.", "known_errors": ["Our check against measurements, mostly quoted ones, had only lone atoms in pure metals, with no halogen and only two on a lattice site. It added the interstitials' zero-point energies. For the deepest H's energy against the enthalpy of solution in the bulk, in 14 cases (H), rev-vdW-DF2 was off by a mean 0.11 eV (24% of their mean size), and by 21% in the changes between them, which met our mark. The first figure is 42% in RPBE, 52% in BEEF-vdW and 23% in r²SCAN+rVV10. For the face's state against the deepest, beside the enthalpy of segregation, in 15 cases (C, S, Si and H), rev-vdW-DF2 was off by a mean 0.29 eV (23% of their mean size), and by 56% in the changes between them, which missed our mark. The first figure is 25% in RPBE, 25% in BEEF-vdW and 30% in r²SCAN+rVV10. Those on a lattice site were off by 0.70 eV (50%) and 0.75 eV (79%), against measurements that we had marked beforehand as weak.", "In random samples, the differences between a case's states and tops moved by a mean 0.01 eV (1% of their mean size) and at most 0.10 eV, in 174 cases, with two more k-points each way in rev-vdW-DF2. Lone atoms' formation energies then moved by a mean 0.01 eV (1% of their mean size) and at most 0.14 eV, in 171 cases. The Bader charges' grid wasn't tested.", "Our DFT code, a second code with its own datasets, differed on the energies between states and tops by a mean 0.02 eV (1% of their mean size) and at most 0.14 eV, in 122 cases, and in r²SCAN+rVV10 by a mean 0.02 eV (1% of their mean size) and at most 0.15 eV, in 122 cases. It didn't repeat the formation energies.", "On lattice sites, a larger slab moved those differences in rev-vdW-DF2 by a mean 0.11 eV (13% of their mean size) and at most 0.53 eV, in 18 cases, and the formation energies by a mean 0.09 eV (5% of their mean size) and at most 0.59 eV, in 20 cases.", "Between the atoms, a larger slab moved those differences in rev-vdW-DF2 by a mean 0.08 eV (4% of their mean size) and at most 0.37 eV, in 9 cases, and the formation energies by a mean 0.05 eV (4% of their mean size) and at most 0.20 eV, in 9 cases.", "With three times the starts, on the same potential, 1 of 119 states and 1 of 15 tops were new or over 0.05 eV lower."], "sites": [{"site_under_the_outermost_atoms_Å": 0.5, "the_guest_lies": "beside or over the vacancy, rather than in it", "formation_energy_eV": {"rev-vdW-DF2": 2.68, "RPBE": 3.27, "BEEF-vdW": 2.93, "r²SCAN+rVV10": 3.04, "range": "0.59 eV, 20% of their mean size", "signs": "agree"}, "energy_over_that_at_3.3_Å_eV": {"rev-vdW-DF2": -0.5, "RPBE": -0.47, "BEEF-vdW": -0.59, "r²SCAN+rVV10": -0.54, "range": "0.12 eV, 23% of their mean size", "signs": "agree"}, "in_rev-vdW-DF2": {"move_off_the_site_Å": 1.12, "height_over_the_clean_face's_outermost_atoms_Å": -0.93, "nearest_neighbours_Å": {"Si": [1.79, 1.84, 1.9]}, "bader_charge_e": -2.04, "largest_move_of_a_film_atom_Å": 0.48, "it_and_its_neighbours_Å": "N 0.00 0.00 -0.93; Si 1.62 -0.34 -1.60; Si -0.02 -1.61 -0.05; Si -1.06 -0.69 -2.35"}}, {"site_under_the_outermost_atoms_Å": 0.8, "the_guest_lies": "beside or over the vacancy, rather than in it", "formation_energy_eV": {"rev-vdW-DF2": 2.97, "RPBE": 3.4, "BEEF-vdW": 3.15, "r²SCAN+rVV10": 3.26, "range": "0.43 eV, 13% of their mean size", "signs": "agree"}, "energy_over_that_at_3.3_Å_eV": {"rev-vdW-DF2": -0.21, "RPBE": -0.34, "BEEF-vdW": -0.37, "r²SCAN+rVV10": -0.32, "range": "0.16 eV, 52% of their mean size", "signs": "agree"}, "in_rev-vdW-DF2": {"move_off_the_site_Å": 1.78, "height_over_the_clean_face's_outermost_atoms_Å": 0.69, "nearest_neighbours_Å": {"Si": [1.7, 1.71]}, "bader_charge_e": -1.83, "largest_move_of_a_film_atom_Å": 0.78, "it_and_its_neighbours_Å": "N 0.00 0.00 0.69; Si -1.37 0.90 0.23; Si 1.13 -1.13 0.07"}}, {"site_under_the_outermost_atoms_Å": 3.3, "the_guest_lies": "beside or over the vacancy, rather than in it", "formation_energy_eV": {"rev-vdW-DF2": 3.18, "RPBE": 3.74, "BEEF-vdW": 3.52, "r²SCAN+rVV10": 3.58, "range": "0.56 eV, 16% of their mean size", "signs": "agree"}, "in_rev-vdW-DF2": {"move_off_the_site_Å": 1.07, "height_over_the_clean_face's_outermost_atoms_Å": -3.46, "nearest_neighbours_Å": {"Si": [1.83, 1.84, 1.85], "Rh": [2.12]}, "bader_charge_e": -2.01, "largest_move_of_a_film_atom_Å": 0.64, "it_and_its_neighbours_Å": "N 0.00 0.00 -3.46; Si 1.31 -0.81 -2.46; Si 0.16 0.05 -5.29; Si -1.01 1.35 -2.68; Rh 1.35 1.64 -3.57"}}], "run_times": ["rev-vdW-DF2 single points on a crystal at several volumes in VASP, 2 runs (1 to 8 atoms): 361 to 872 s each on 16 vCPUs (AMD EPYC).", "RPBE single points on a crystal at several volumes in VASP, 2 runs (1 to 8 atoms): 28 to 295 s each on 16 vCPUs (AMD EPYC, Intel Xeon).", "BEEF-vdW single points on a crystal at several volumes in VASP, 2 runs (1 to 8 atoms): 242 to 846 s each on 16 vCPUs (AMD EPYC, Intel Xeon).", "r²SCAN+rVV10 single points on a crystal at several volumes in VASP, 2 runs (1 to 8 atoms): 82 to 819 s each on 16 vCPUs (AMD EPYC).", "a search with the learned potential PET-MAD, 4 runs (64 atoms): 43 to 85 s each on 16 vCPUs (AMD EPYC, Intel Xeon).", "rev-vdW-DF2 relaxation of a slab in VASP, with the learned potential PET-MAD choosing the steps, 8 runs (64 atoms): 732 to 1,433 s each on 16 vCPUs (AMD EPYC, Intel Xeon).", "rev-vdW-DF2 single point on a slab in VASP, with Bader's charges by critic2, 6 runs (64 atoms): 446 to 1,084 s each on 16 vCPUs (AMD EPYC, Intel Xeon).", "RPBE, BEEF-vdW and r²SCAN+rVV10 single points on a slab in VASP, 4 runs (64 atoms): 2,163 to 3,999 s each on 16 vCPUs (AMD EPYC, Intel Xeon).", "rev-vdW-DF2 test for spin in VASP, 4 runs (64 atoms): 1,336 to 2,339 s each on 16 vCPUs (AMD EPYC).", "rev-vdW-DF2 relaxation of a molecule, and its single points in four functionals, in VASP, 2 runs (2 to 4 atoms): 132 to 197 s each on 16 vCPUs (AMD EPYC, Intel Xeon)."]}